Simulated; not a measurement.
{"step": "CH2CHC(O)CHCCHC* + O* → CHCHC(O)CHCCHC* + OH*", "face": "Ru(0001)", "about": "Part of a network of reactions for the thermal atomic layer deposition of Ru on itself. The slab was cut from the crystal at rev-vdW-DF2's lattice (a = 2.711, c = 4.276 Å), and is 6.4 Å thick, with its lowest 50% of atoms held. In rev-vdW-DF2's tests of this slab with Cl, CO and an adatom, a finer k-mesh than the energies' moved an energy of adsorption by up to 0.01 eV (0.5%), a wider cell (where the site was the same) by 0.01 eV (0.6%), and more held layers by 0.07 eV (3.3%), where the percentages are of those energies' mean size.", "method": "Plane-wave PAW DFT in our DFT code. rev-vdW-DF2 made the structures and vibrations, from starts that learned potentials proposed, and r²SCAN+rVV10, optB88-vdW and RPBE are single points on those structures. optB88-vdW is close kin to rev-vdW-DF2, so their agreement shows little, and RPBE has no dispersion, so it binds large fragments too weakly. A star marks what is adsorbed. Each fragment is alone in its cell on a clean face, where a film that grows is crowded and rough. Energies are electronic, with no zero-point energy unless they say so. The slab is Ru64, with its lowest 32 atoms held, in a cell of 1.02 nm² by 22.5 Å, with a dipole correction. Its k-mesh is 2×2 shifted for structures and 3×3 shifted for energies, which are extrapolated from a Gaussian smearing of 0.2 eV. Each energy had a search for lower electronic states. rev-vdW-DF2's also tested for a magnet, and the other methods have spin only where it found one. Wavenumbers are with the slab held still, so by the reduced mass the stretch of a bond to one of its atoms is too low, by up to about half where that atom is much the lighter. Reactants and products are each at their lowest found, and apart, from runs that aren't among those timed here. Atoms count as bonded within 1.22 times the sum of their covalent radii plus 0.1 Å, and hollows of different stacking aren't told apart.", "search": "The learned potential PET-MAD began 18 scans and 40 guesses with the bonds half made, and refined the lowest, which it also tried at 24 other places. Another learned potential climbed from 32 copies of the lowest tops. DFT tried 2 of the lowest paths, and a lower one may exist. Moves between sites and conformers are taken to be faster than the step. One calculator jumped between all these structures, which is the likely cause of any warning on its trajectory's energy.", "known_errors": ["Against 15 barriers of small molecules on Ru, Rh, Ir and NiAl, derived from measurements (three are those of functionals that match molecular beams, one of them RPBE), the mean absolute error was 0.41 eV (46% of the mean size) in rev-vdW-DF2, 0.50 (55%) in r²SCAN+rVV10, 0.35 (39%) in optB88-vdW and 0.16 (18%) in RPBE. On average rev-vdW-DF2 put the 7 from the gas 0.56 eV (77%) too low, the 5 splittings on the surface 0.29 eV (31%) too low and the 3 recombinations 0.28 eV (22%) too high. In rev-vdW-DF2, 29 differences between them of over 0.2 eV (0.87 on average) were 58% off, and 86% had the right sign. So rev-vdW-DF2 missed our pass mark (0.2 eV and 25%, with differences under 50% off and 85% right in sign). RPBE met it. Trends between faces are barely tested. No measured case had a halogen, a precursor or a large ligand, or was on Mo or a silicide.", "A random 162 steps were searched again on PET-MAD alone, about three times as hard and from another seed. In rev-vdW-DF2 its top was over 0.1 eV lower (about 14% of a typical barrier) in 24, and that much higher in 11. Only 10 of the lower ones were converged saddles that lead to the products, and those were at most 0.5 eV lower.", "As a test of the program alone, VASP made r²SCAN+rVV10 single points on the same structures for 1099 steps of smaller fragments without spin. Its barriers differed from our DFT code's by a mean 0.004 eV (0.6% of their mean size), and by at most 0.03."], "outcome": "The top is a saddle that was converged on DFT's forces, with a negative curvature along its mode. DFT relaxations from its two sides gave the structures before and after it. Those could stop at 0.05 eV/Å, so either may be a shelf and no true minimum.", "top_above_the_reactants_eV": {"rev-vdW-DF2": 1.58, "r²SCAN+rVV10": 1.69, "optB88-vdW": 1.66, "RPBE": 1.64, "range": "0.11 eV, 7% of their mean size (0.11 eV without RPBE)"}, "reaction_energy_eV": {"rev-vdW-DF2": 0.47, "r²SCAN+rVV10": 0.51, "optB88-vdW": 0.54, "RPBE": 0.49, "range": "0.07 eV, 14% of their mean size (0.07 eV without RPBE)", "signs": "agree"}, "rates": {"about": "By transition-state theory, at kT/h over the highest in free energy of the top and the two sides, with no tunnelling, diffusion or count of equivalent paths. Where two fragments meet, a constant is per site, and is to be multiplied by both coverages. The adsorbate's atoms vibrate harmonically on a rigid slab, with imaginary modes and those under 50 cm⁻¹ raised to that, which understates the entropy of what is loosely bound.", "°C": [200, 300, 400], "forward": {"rev-vdW-DF2_zero_point_change_to_the_top_eV": -0.16, "rev-vdW-DF2_prefactor_over_the_top_at_300_°C_per_s": "7.7e+12", "log10_rate_constant_per_s": {"rev-vdW-DF2": [-2.3, 0.4, 2.3], "r²SCAN+rVV10": [-3.5, -0.6, 1.5], "optB88-vdW": [-3.1, -0.3, 1.7], "RPBE": [-2.9, -0.1, 1.9], "range": [1.2, 1.0, 0.8], "range_without_RPBE": [1.2, 1.0, 0.8]}}, "backward": {"rev-vdW-DF2_zero_point_change_to_the_top_eV": -0.1, "rev-vdW-DF2_prefactor_over_the_top_at_300_°C_per_s": "4.4e+12", "log10_rate_constant_per_s": {"rev-vdW-DF2": [1.9, 3.8, 5.1], "r²SCAN+rVV10": [1.1, 3.2, 4.6], "optB88-vdW": [1.8, 3.7, 5.1], "RPBE": [1.5, 3.5, 4.9], "range": [0.8, 0.6, 0.5], "range_without_RPBE": [0.8, 0.6, 0.5]}}}, "in_rev-vdW-DF2": {"apart": {"CH2CHC(O)CHCCHC*": "C to 3 Ru (×2); C to 1 Ru (×4); O to 1 Ru; C to 2 Ru", "O*": "O to 3 Ru", "CHCHC(O)CHCCHC*": "C to 3 Ru (×3); C to 1 Ru (×4); O to 1 Ru; H to 1 Ru", "OH*": "O to 3 Ru"}, "along_the_path": {"before": {"eV_against_the_top_on_the_structures_mesh": -1.38, "parting_C11–H13_Å": 1.1, "forming_H13–O14_Å": 2.54, "bonded": "C to 3 Ru (×2); C to 1 Ru (×5); O to 1 Ru; O to 3 Ru"}, "top": {"eV_against_the_top_on_the_structures_mesh": 0.0, "parting_C11–H13_Å": 1.52, "forming_H13–O14_Å": 1.3, "bonded": "C to 3 Ru (×2); C to 1 Ru (×4); O to 1 Ru; C to 2 Ru; H to 1 Ru; O to 3 Ru"}, "after": {"eV_against_the_top_on_the_structures_mesh": -0.84, "parting_C11–H13_Å": 2.94, "forming_H13–O14_Å": 0.97, "bonded": "C to 3 Ru (×2); C to 1 Ru (×4); O to 1 Ru; C to 2 Ru; O to 3 Ru"}}, "at_the_top": {"bonds_to_the_slab_Å": {"C1–Ru(s)": [1.99, 2.04, 2.08], "C2–Ru(s)": [2.18], "C4–Ru(s)": [2.12, 2.29, 2.5], "C5–Ru(s)": [2.17], "C7–Ru(s)": [2.45], "O8–Ru(s)": [2.05], "C9–Ru(s)": [2.19], "C11–Ru(s)": [2.16, 2.22], "H13–Ru(s)": [1.88], "O14–Ru(s)": [2.06, 2.11, 2.15]}, "own_bonds_Å": {"C1–C2": 1.45, "C2–C4": 1.46, "C4–C5": 1.47, "C5–C7": 1.45, "C7–O8": 1.32, "C7–C9": 1.48, "C9–C11": 1.45}, "bader_charge_e": -2.26, "bader_charges_e": {"C1": -0.5, "C2": -0.09, "C4": -0.25, "C5": -0.12, "C7": 0.62, "O8": -1.03, "C9": -0.1, "C11": -0.42, "O14": -0.93}, "work_function_eV": {"clean": 5.3, "with_it": 4.77}, "d_band_centre_of_the_bonded_atoms_when_clean_eV": -1.46, "largest_move_of_a_slab_atom_Å": 0.1, "wavenumbers_cm-1": "1597i 157 183 243 292 308 320 328 346 395 415 431 435 455 462 485 525 539 548 601 659 718 789 812 825 859 981 1031 1075 1101 1125 1158 1201 1243 1261 1322 1338 1427 2781 2992 2999 3031", "structure_Å": "C1 0.00 0.00 1.28; C2 0.27 1.18 2.08; H3 -0.41 1.48 2.89; C4 1.35 2.06 1.67; C5 1.29 3.46 2.11; H6 0.41 3.81 2.67; C7 2.42 4.37 2.06; O8 3.67 3.91 2.06; C9 2.29 5.84 2.19; H10 3.05 6.30 2.83; C11 1.19 6.66 1.73; H12 1.20 7.69 2.19; H13 -0.32 6.66 1.85; O14 -1.46 7.09 1.42; Ru(s) -1.46 -0.79 0.10; Ru(s) -0.14 1.61 -0.02; Ru(s) 1.31 -0.83 0.04; Ru(s) 2.64 1.51 0.09; Ru(s) 1.23 3.90 -0.02; Ru(s) 3.99 3.89 0.03; Ru(s) 2.61 6.28 0.08; Ru(s) -0.07 6.20 0.04; Ru(s) -1.46 8.66 0.07; Ru(s) -2.85 6.23 0.07"}}, "run_times": ["a search for a fragment's poses with the learned potential PET-MAD (77 atoms): 201 s on 16 vCPUs (AMD EPYC).", "a search for a step's saddles with the learned potential PET-MAD (78 atoms): 801 s on 16 vCPUs (AMD EPYC).", "rev-vdW-DF2 search for a saddle and its ends in our DFT code, with the learned potential PET-MAD choosing the steps (78 atoms): 461 s on 16 vCPUs (AMD EPYC).", "rev-vdW-DF2 relaxation of a slab in our DFT code (64 atoms): 29 s on 16 vCPUs (AMD EPYC).", "rev-vdW-DF2 single point on a slab in our DFT code, with a search for lower electronic states, 3 runs (64 to 78 atoms): 16 to 310 s each on 16 vCPUs (AMD EPYC).", "r²SCAN+rVV10 single point on a slab in our DFT code, with a search for lower electronic states, 2 runs (64 to 78 atoms): 121 to 130 s each on 16 vCPUs (AMD EPYC).", "optB88-vdW single point on a slab in our DFT code, with a search for lower electronic states, 2 runs (64 to 78 atoms): 32 to 44 s each on 16 vCPUs (AMD EPYC).", "RPBE single point on a slab in our DFT code, with a search for lower electronic states, 2 runs (64 to 78 atoms): 24 to 35 s each on 16 vCPUs (AMD EPYC).", "searches for saddles and their ends with a learned potential, and not DFT (78 atoms): 15 s on one shared H100.", "rev-vdW-DF2 force constants of an adsorbate by finite differences in our DFT code, 3 runs (78 atoms): 330 to 463 s each on 16 vCPUs (AMD EPYC)."]}